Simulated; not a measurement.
{"formula": "CsSc2Cl7", "space_group": "P2_1/m", "property": "band gap", "method": {"name": "HSE06, without phonons or spin–orbit coupling, but for the values that name the coupling", "program": "dft"}, "notes": ["HSE06's band edges were sought on its k-mesh, at points where the ground state's bands lie at or near their edges, and where its own levels pointed to a narrower gap. So a place that symmetry doesn't fix is usually taken from those bands, and is only rough.", "Coordinates of k are in the reciprocal axes of the conventional cell."], "values": {"band_gap_eV": 4.69, "gap_type": "indirect", "valence_top_at": "near k = (0.02, 0.06, 0.2)", "conduction_bottom_at": "zone-boundary point k = (0.5, 0, 0)", "least_direct_gap_eV": 4.81, "least_direct_gap_at": "zone-boundary point k = (0.5, 0, 0)", "band_gap_with_spin_orbit_eV": 4.68}, "structure": {"cell": {"a": 6.296, "b": 11.974, "c": 7.33, "beta": 90.26}, "sites": [["Cs", "2e", 0.0536, 0.25, 0.3614], ["Sc", "4f", 0.4054, 0.1095, 0.8499], ["Cl", "2e", 0.1023, 0.25, 0.8633], ["Cl", "2e", 0.555, 0.25, 0.085], ["Cl", "2e", 0.5621, 0.25, 0.6304], ["Cl", "4f", 0.2436, 0.0035, 0.6208], ["Cl", "4f", 0.262, 0.499, 0.1135]], "relaxed_in": "r²SCAN+rVV10", "starting_structure": "a calculated one from the Open Quantum Materials Database"}, "ground_state": {"method": "r²SCAN+rVV10", "program": "dft", "energy_above_hull_meV_per_atom": 19, "band_gap_eV": 3.64, "magnetic_order": "none"}, "notes_on_the_results": {"notes": ["The gap with spin–orbit coupling is HSE06's, less the 0.01 eV that the coupling takes from the gap in r²SCAN on this structure."], "on_the_method": {"known_error": "In our tests on ten ionic halides to which it gave 4 to 6 eV, HSE06 was 1.1 to 2.6 eV narrower than the measured band gap."}}, "run_times": {"this_property": ["HSE06 single point with band energies (20 atoms, 12 k-points, bands at 8 k-points): 26 s on 16 vCPUs (AMD EPYC).", "r²SCAN single point (20 atoms, 16 k-points): 20 s on 4 vCPUs (Intel Xeon).", "r²SCAN single point (20 atoms, 72 k-points): 12 s on 16 vCPUs (Intel Xeon).", "r²SCAN single point with band energies, 2 runs (20 atoms, 16 k-points): 13 s (bands at 38 k-points) and 36 s (bands at 76 k-points) on 16 vCPUs (Intel Xeon).", "r²SCAN single point with band energies (20 atoms, 16 k-points, bands at 10 k-points): 25 s on 4 vCPUs (Intel Xeon).", "r²SCAN+SOC single point with band energies (20 atoms, 16 k-points, with a search for the band edges over many further k-points): 28 s on 16 vCPUs (Intel Xeon).", "Together these used 34 vCPU-minutes.", "Of these, the runs added for a study of the band edges with spin–orbit coupling (methods run: r²SCAN, r²SCAN+SOC) used 27 vCPU-minutes.", "A calculation may also rest on runs that weren't added for it."]}}